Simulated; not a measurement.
{"formula": "YNpAs2", "space_group": "P4/mmm", "property": "electric field gradients and quadrupole couplings", "method": {"name": "r²SCAN", "program": "dft", "known_error": "In our tests on 74 crystals, none a known magnet or with a U, 83 quadrupole couplings lay typically 10% from the measured ones, but small ones can be far off, and in four salts with nearly degenerate d orbitals Fe's Mössbauer splittings were mostly 1.6 to 3 times too large."}, "notes": ["The gradients are for atoms at rest. Vzz is the tensor's principal value of largest size. A coupling is the size of eQVzz/h, for the isotope's tabulated quadrupole moment Q (Stone, IAEA, INDC(NDS)-0833, 2021). A site's number counts its element's sites in the structure's order.", "Spin–orbit coupling is left out, which can move the gradients at and beside Np. In our tests it moved some heavy elements' by next to nothing, and Bi's in Bi₂Se₃ by over half.", "The gradients are those of the magnetic state, whose order, uneven filling of the orbitals or slight distortion can give a site a gradient or an asymmetry that the structure's symmetry forbids. Where it makes a site's atoms differ, the largest is given. An NQR line leaves out the hyperfine field of that order, which would split it.", "The remaining notes are on the crystal's structure and ground state.", "A partly filled 5f shell has several states in r²SCAN, and a calculation can end in one that is up to 0.1 eV per atom above the lowest, with another gap and another ranking of the magnetic orders. In our tests, r²SCAN's volumes for metals with moments on uranium, plutonium or americium ran from 6% too small to 15% too large.", "The ground state's moments on neptunium are the spins alone, without the orbital moments that spin–orbit coupling brings. The real moments on neptunium, and their order, may be quite different, and in many such metals they vanish.", "DFT can miss strong correlation in the 5f bands of neptunium, so the real states at the Fermi level may be quite different.", "r²SCAN can give a metal moments that are too large, or that the real one lacks, and can choose the wrong order."], "caution": "Some of these results are doubtful; see the notes after them.", "values": {"sites": {"Y": {"Vzz_1e21_V_per_m2": -0.19, "asymmetry": 0.61}, "Np": {"Vzz_1e21_V_per_m2": null}, "As1": {"Vzz_1e21_V_per_m2": -2.71, "asymmetry": 0.96, "Vzz_axis": "at right angles to c", "isotope": "75As", "quadrupole_coupling_size_MHz": 20.4, "highest_NQR_line_MHz": 11.7}, "As2": {"Vzz_1e21_V_per_m2": -2.29, "asymmetry": 0.03, "Vzz_axis": "along c (towards a neighbouring Np)", "isotope": "75As", "quadrupole_coupling_size_MHz": 17.2, "highest_NQR_line_MHz": 8.61}}}, "structure": {"cell": {"a": 4.167, "c": 5.888}, "sites": [["Y", "1a", 0, 0, 0], ["Np", "1d", 0.5, 0.5, 0.5], ["As", "1b", 0, 0, 0.5], ["As", "1c", 0.5, 0.5, 0]], "relaxed_in": "r²SCAN", "starting_structure": "a calculated one, made by putting other elements into a structure from the Materials Project or the Crystallography Open Database and relaxing it with the learned potential PET-OMat"}, "ground_state": {"method": "r²SCAN", "program": "dft", "energy_above_hull_meV_per_atom": 15, "magnetic_order": "antiferromagnetic"}, "notes_on_the_results": {"notes": ["In 10²¹ V/m², Vzz comes out as +0.74 (asymmetry 0.83) at Np. That isn't given as a value, since the f shell may be partly filled, and this calculation can't be relied on for which of its orbitals are filled.", "By Löwdin's projections, As1's p orbital along the axis of Vzz holds 1.29 electrons, and the two across it 1.29 each on average; As2's p orbital along the axis of Vzz holds 1.31 electrons, and the two across it 1.34 each on average. These counts move charge from anions to cations, so they compare only between sites with like neighbours, and to about 0.03 electron. In our tests an imbalance of under 0.2 electron followed the gradient poorly.", "At Y, a coarser mesh of k-points may change the gradient by up to a quarter, or by 0.04 × 10²¹ V/m² where it is small.", "Where the asymmetry is near 1, Vzz's sign and axis say little.", "The remaining notes are on the crystal's structure and ground state.", "In its magnetic order, a distortion strains the crystal by up to 0.5%, which is averaged out in the structure that is given.", "Spin–orbit coupling takes the ground state's density of states at the Fermi level from 0.17 to 0.34 per eV per atom."]}, "run_times": {"this_property": ["r²SCAN single point with electric field gradients, 2 runs (8 atoms, spin-polarised): 18 s (960 k-points) and 89 s (2,000 k-points) on 16 vCPUs.", "r²SCAN single point (8 atoms, 432 k-points, spin-polarised): 19 s on 16 vCPUs (AMD EPYC).", "Together these used 34 vCPU-minutes."]}}